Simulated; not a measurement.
{"step": "SiH3N(CH3)2* → N(CH3)2* + SiH3*", "covered_by": "CH2CHCH2*, 6 in the cell, or 3.8 a nm²", "face": "PtSi(011)", "about": "Part of a network of reactions for the thermal atomic layer deposition of PtSi on itself. The slab was cut from the crystal at rev-vdW-DF2's lattice (a = 5.657, b = 3.626, c = 5.967 Å), and is 8.2 Å thick, with its lowest 50% of atoms held and Si outermost. In rev-vdW-DF2 it had the lowest surface energy of 37 endings of 9 low-index faces that aren't polar, each in its smallest cell, at chemical potentials midway between those of the film's equilibria with its two neighbouring solids. In rev-vdW-DF2's tests of this slab with Cl, CO and an adatom, a finer k-mesh than the energies' moved an energy of adsorption by up to 0.02 eV (1.4%), and more held layers by 0.11 eV (9.7%), where the percentages are of those energies' mean size.", "method": "Plane-wave PAW DFT in our DFT code. rev-vdW-DF2 made the structures and vibrations, from starts that learned potentials proposed, and r²SCAN+rVV10, optB88-vdW and RPBE are single points on those structures. optB88-vdW is close kin to rev-vdW-DF2, so their agreement shows little. RPBE has no dispersion, so it binds large fragments too weakly, to the slab and to each other. A star marks what is adsorbed. Energies are electronic, with no zero-point energy unless they say so. PET-MAD ran with D3 dispersion. The slab is Pt48Si48, with its lowest 48 atoms held, in a cell of 1.58 nm² by 25 Å, with a dipole correction. Its k-mesh is 2×2 shifted for structures and 2×2 shifted for energies, which are extrapolated from a Gaussian smearing of 0.2 eV. Each energy had a search for lower electronic states. rev-vdW-DF2's also tested for a magnet, and the other methods have spin only where it found one. In a bond or a structure the slab's atoms are marked (s) and the layer's (l), and z is from the slab's highest atom under the layer alone. Atoms count as bonded within 1.22 times the sum of their covalent radii plus 0.1 Å, and hollows of different stacking aren't told apart. Wavenumbers are with the slab held still, so by the reduced mass the stretch of a bond to one of its atoms is too low, by up to about half where that atom is much the lighter. The layer is held still too, so the stretch of a heavy atom's bond to one of its light atoms can be several times too low. The layer's copies are spectators, and whatever the equation names is added to them. Every structure has that same count, which stay whole on the slab but are arranged anew, and its energy is taken against the layer alone, as its own search arranged it, which needn't be the lowest way. What is added can squeeze the spectators into the rest of a small cell, which can cost more than on a wide face at this coverage. Only a metal atom that is added, bare or in a complex, may bond to spectators, and not if one of its ligands is their like. Any other bond to one counts as another species, and so as another step. Whether such a layer would form, or last at a process's temperature, isn't tested here. Each reactant and product is at its lowest found, in a cell of its own with the whole layer. But SiH3N(CH3)2* was sought by landing the free molecule, so a lower form may lie behind a barrier. A path may pass through such a form, and the values still count from the given one.", "the_layer_alone_in_rev-vdW-DF2": {"copies_by_their_bonds": {"C to 1 Si": 4, "C to 1 Pt; C to 1 Si (×2)": 2}}, "search": "The learned potential PET-MAD began 18 scans and 40 guesses with the bonds half made, tried tops in 64 further arrangements of the spectators, and refined the lowest. DFT tried 3 of its lowest paths, and a lower one may exist. Moves between sites, of the spectators too, are taken to be faster than the step.", "known_errors": ["Against 15 barriers of small molecules on Ru, Rh, Ir and NiAl, derived from measurements (three are those of functionals that match molecular beams, one of them RPBE), the mean absolute error was 0.41 eV (46% of the mean size) in rev-vdW-DF2, 0.50 (55%) in r²SCAN+rVV10, 0.35 (39%) in optB88-vdW and 0.16 (18%) in RPBE. On average rev-vdW-DF2 put the 7 from the gas 0.56 eV (77%) too low, the 5 splittings on the surface 0.29 eV (31%) too low and the 3 recombinations 0.28 eV (22%) too high. In rev-vdW-DF2, 29 differences between them of over 0.2 eV (0.87 on average) were 58% off, and 86% had the right sign. So rev-vdW-DF2 missed our pass mark (0.2 eV and 25%, with differences under 50% off and 85% right in sign). RPBE met it. Trends between faces are barely tested. No measured case had a halogen, a precursor or a large ligand, or was on Mo or a silicide.", "That check is of clean faces. Among spectators only two values were checked, water's binding among O on Ru and CO's barrier to burning among O on Rh (with 0.44 of a layer, against the measured 0.5), and the mean absolute error was 0.18 eV (20% of the mean size) in rev-vdW-DF2, 0.33 (37%) in r²SCAN+rVV10, 0.18 (21%) in optB88-vdW and 0.27 (30%) in RPBE. These are too few for a pass.", "A lower arrangement may exist. A fragment that is no step's reactant has seldom had such a start.", "Of 161 random states and tops on covered faces, a search twice as long from another seed found one lower by over 0.1 eV for 29 (18%), by 1.12 eV at most, and only a higher one for 25. It found one for 1 of the 2 that had none.", "In 14 random cases with no spin in the narrower cells, VASP's r²SCAN+rVV10 gave the saddles' heights over their two ends within 0.008 eV of this program's on average (1.0% of their mean size), and 0.04 eV at worst."], "outcome": "The top is a saddle that was converged on DFT's forces, with a negative curvature along its mode. DFT relaxations from its two sides gave the structures before and after it. Those could stop at 0.05 eV/Å, so either may be a shelf and no true minimum.", "top_above_the_reactants_eV": {"covered": {"rev-vdW-DF2": 0.36, "r²SCAN+rVV10": 0.26, "optB88-vdW": 0.33, "RPBE": 1.31, "range": "1.05 eV, 186% of their mean size (0.10 eV without RPBE)"}, "clean": {"rev-vdW-DF2": 0.46, "r²SCAN+rVV10": 0.49, "optB88-vdW": 0.52, "RPBE": 0.53}}, "top_above_the_free_molecule_eV": {"covered": {"rev-vdW-DF2": -0.09, "r²SCAN+rVV10": -0.2, "optB88-vdW": -0.28, "RPBE": 1.57, "range": "1.85 eV, 346% of their mean size (0.19 eV without RPBE)", "signs": "differ, but only by RPBE's"}, "clean": {"rev-vdW-DF2": -0.93, "r²SCAN+rVV10": -1.14, "optB88-vdW": -0.91, "RPBE": 0.22}}, "rise_of_the_top_from_the_clean_face_eV": {"rev-vdW-DF2": 0.84, "r²SCAN+rVV10": 0.94, "optB88-vdW": 0.63, "RPBE": 1.35, "range": "0.72 eV, 77% of their mean size (0.31 eV without RPBE)", "signs": "agree"}, "rates": {"about": "By transition-state theory, at kT/h over the highest in free energy of the top and the two sides, with no tunnelling, diffusion or count of equivalent paths. Where two fragments meet, a constant is per site, and is to be multiplied by both coverages. The adsorbate's atoms vibrate harmonically on a rigid slab, with imaginary modes and those under 50 cm⁻¹ raised to that, which understates the entropy of what is loosely bound. They leave out the layer's own vibrations and the entropy of its arrangements. The products apart have no energy here, so no rise to them is counted.", "°C": [200, 300, 400], "forward": {"rev-vdW-DF2_zero_point_change_to_the_top_eV": 0.04, "rev-vdW-DF2_prefactor_over_the_top_at_300_°C_per_s": "9.2e+09", "log10_rate_constant_per_s": {"rev-vdW-DF2": [5.8, 6.5, 7.0], "r²SCAN+rVV10": [6.8, 7.3, 7.7], "optB88-vdW": [6.1, 6.7, 7.2], "RPBE": [-4.4, -1.9, -0.2], "range": [11.2, 9.2, 7.9], "range_without_RPBE": [1.0, 0.8, 0.7]}}, "from_the_gas": {"about": "Of an ideal gas that is trapped at every collision, and then either leaves or takes this step, on 15 sites a nm². It assumes a free way to where the path begins, which may be a ready hole in the layer, so the real chance may be orders of magnitude lower.", "collisions_per_site_and_s_at_10_Pa": [9300.0, 8500.0, 7800.0], "log10_chance_per_collision_if_the_way_in_is_free": {"rev-vdW-DF2": [-6.2, -6.2, -6.1], "r²SCAN+rVV10": [-5.1, -5.2, -5.3], "optB88-vdW": [-4.2, -4.5, -4.7], "RPBE": [-23.9, -20.8, -18.6], "range": [19.7, 16.3, 13.9], "range_without_RPBE": [2.0, 1.7, 1.4]}}}, "in_rev-vdW-DF2": {"apart": {"SiH3N(CH3)2*": "it lies clear of the slab", "SiH3*": "Si to 1 Si"}, "along_the_path": {"before": {"eV_against_the_top_on_the_structures_mesh": -0.27, "parting_N5–Si10_Å": 1.85, "bonded": "N to 1 Si"}, "top": {"eV_against_the_top_on_the_structures_mesh": 0.0, "parting_N5–Si10_Å": 1.99, "bonded": "N to 1 Si; Si to 1 Pt"}, "after": {"eV_against_the_top_on_the_structures_mesh": -0.68, "parting_N5–Si10_Å": 3.21, "bonded": "N to 1 Si; Si to 1 Pt"}}, "at_the_top": {"bonds_to_the_slab_Å": {"N5–Si(s)": [1.89], "Si10–Pt(s)": [2.86]}, "own_bonds_Å": {"C1–N5": 1.49, "N5–C6": 1.49, "N5–Si10": 1.99, "Si10–H11": 1.48, "Si10–H12": 1.52, "Si10–H13": 1.5}, "bader_charge_e": -0.22, "bader_charges_e": {"C1": 0.27, "N5": -1.48, "C6": 0.25, "Si10": 2.46}, "work_function_eV": {"the_layer_alone": 4.15, "with_it": 3.96}, "wavenumbers_cm-1": "221i 95 112 145 212 232 246 272 308 324 346 452 496 570 663 859 865 921 993 1036 1074 1094 1151 1203 1376 1402 1416 1426 1445 1457 2012 2076 2197 2933 2944 3020 3026 3050 3053", "to_the_nearest_spectators_Å": ["H7–H(l) 2.19", "H7–C(l) 2.50", "Si10–H(l) 2.76"], "structure_Å": "C1 0.00 0.00 2.35; H2 1.03 0.38 2.39; H3 -0.41 -0.06 3.37; H4 -0.61 0.68 1.74; N5 0.00 -1.36 1.74; C6 0.93 -2.22 2.53; H7 1.89 -1.70 2.63; H8 1.10 -3.17 2.02; H9 0.51 -2.40 3.53; Si10 -1.90 -1.97 1.88; H11 -2.52 -0.63 1.76; H12 -1.64 -2.24 3.35; H13 -2.94 -3.01 1.63; Si(s) 0.49 -1.43 -0.08; Pt(s) -1.46 -2.69 -0.85; H(l) 3.51 -3.05 2.07; C(l) 3.76 -0.48 3.76; H(l) -0.55 -4.31 2.41"}}, "notes": ["SiH3N(CH3)2* is bound differently on the clean face (N to 1 Si), so the two faces' values are of unlike states.", "In RPBE the reactant lies above the free molecule at this structure, so barriers and rates from that state mean little there."], "doubts": ["The barrier to getting through the layer from the gas has no estimate here, and may be what limits this step."], "run_times": ["a search for a fragment's layers with the learned potential PET-MAD (208 atoms): 12,442 s on 16 vCPUs (AMD EPYC).", "anneals by molecular dynamics, and relaxations with a learned potential, and not DFT (144 atoms): 141 s on one shared H100.", "relaxations with a learned potential, and not DFT (144 atoms): 2 s on one shared H100.", "rev-vdW-DF2 relaxation of a slab in our DFT code, 4 runs (144 atoms): 504 to 776 s each on 16 vCPUs (AMD EPYC).", "rev-vdW-DF2 single point on a slab in our DFT code, with a search for lower electronic states, 4 runs (144 to 157 atoms): 60 to 1,030 s each on 16 vCPUs (AMD EPYC, Intel Xeon).", "a search for a fragment's poses with the learned potential PET-MAD (109 atoms): 1,189 s on 16 vCPUs (Intel Xeon).", "a search for a step's saddles with the learned potential PET-MAD, 2 runs (109 to 157 atoms): 1,421 to 2,994 s each on 16 vCPUs (AMD EPYC, Intel Xeon).", "a search for a fragment's poses among spectators with the learned potential PET-MAD (157 atoms): 1,104 s on 16 vCPUs (Intel Xeon).", "rev-vdW-DF2 search for a saddle and its ends in our DFT code, with the learned potential PET-MAD choosing the steps (157 atoms): 3,326 s on 16 vCPUs (Intel Xeon).", "r²SCAN+rVV10 single point on a slab in our DFT code, with a search for lower electronic states, 2 runs (144 to 157 atoms): 285 to 374 s each on 16 vCPUs (AMD EPYC, Intel Xeon).", "optB88-vdW single point on a slab in our DFT code, with a search for lower electronic states, 2 runs (144 to 157 atoms): 55 to 73 s each on 16 vCPUs (AMD EPYC, Intel Xeon).", "RPBE single point on a slab in our DFT code, with a search for lower electronic states, 2 runs (144 to 157 atoms): 58 to 59 s each on 16 vCPUs (AMD EPYC, Intel Xeon).", "rev-vdW-DF2 force constants of an adsorbate by finite differences in our DFT code, 3 runs (157 atoms): 819 to 2,034 s each on 16 vCPUs (Intel Xeon)."]}